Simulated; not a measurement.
{"formula": "Na3Ce2NpS6", "space_group": "C2/m", "property": "a calculation that gave no result", "of": {"calculation": "the phonons' Boltzmann equation", "settings": {"functional": "r2SCAN", "temperature": 300, "grain": 100}}, "method": {"name": "the phonons' Boltzmann equation, for the crystal as relaxed in r²SCAN", "program": "dft"}, "notes": ["The remaining notes are on the crystal's structure and ground state.", "r²SCAN leaves the 4f electron of trivalent Ce at the Fermi level, which can make an insulator a metal. A partly filled 4f shell has several states in r²SCAN, and a calculation can end in one that is up to 0.1 eV per atom above the lowest.", "A partly filled 5f shell has several states in r²SCAN, and a calculation can end in one that is up to 0.1 eV per atom above the lowest, with another gap and another ranking of the magnetic orders.", "The ground state's moments on neptunium are the spins alone, without the orbital moments that spin–orbit coupling brings. The real moments on neptunium, and their order, may be quite different, or they may vanish.", "r²SCAN puts the filled 5f levels of neptunium too high and the empty ones too low, so the real gap may be much wider than r²SCAN's.", "r²SCAN can choose the wrong magnetic order, or give one to a crystal that really has none."], "caution": "The crystal's structure or ground state is in some doubt; see the notes after the results.", "structure": {"cell": {"a": 7.186, "b": 12.447, "c": 7.03, "beta": 109.92}, "sites": [["Na", "2a", 0, 0, 0], ["Na", "4g", 0, 0.3334, 0], ["Ce", "4h", 0, 0.1667, 0.5], ["Np", "2d", 0, 0.5, 0.5], ["S", "4i", 0.2482, 0, 0.7334], ["S", "8j", 0.2429, 0.3352, 0.7344]], "relaxed_in": "r²SCAN", "starting_structure": "a calculated one from the Alexandria database"}, "ground_state": {"method": "r²SCAN", "program": "dft", "energy_above_hull_meV_per_atom": 0, "magnetic_order": "ferromagnetic", "kind_of_order_is_decided_in_this_method": false}, "notes_on_the_results": {"notes": ["The conductivity isn't settled, since in 2 of the first 2 pairs of displaced supercells the electrons settled with other magnetic moments than the crystal's at rest.", "The remaining notes are on the crystal's structure and ground state.", "The magnetic order is undecided, since the states that were compared may fill their orbitals differently."]}, "run_times": {"this_calculation": ["Drawing of randomly displaced supercells: 1 s on 4 vCPUs (Intel Xeon).", "r²SCAN single point, with its SCF unconverged, 3 runs (spin-polarised): from 8.8 min (36 atoms, 12 k-points) to 11 min (60 atoms, 2×2×2 k-mesh) on 16 vCPUs (Intel Xeon), summing to 30 min.", "r²SCAN single point, 2 runs (60 atoms, 2×2×2 k-mesh, spin-polarised): 63 min to 3.1 h each on 32 vCPUs (Intel Xeon).", "r²SCAN single point, 2 runs (36 atoms, 12 k-points, spin-polarised): 31 to 39 min each on 16 vCPUs (Intel Xeon).", "Together these used 158 vCPU-hours."]}}